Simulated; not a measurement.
{"title": "Electromigration: the electrons' wind on dissolved Ga as it jumps into a vacancy of Au", "method": "Plane-wave PAW DFT, at 570 eV with a Fermi–Dirac smearing of 0.1 eV and no spin–orbit coupling, in a cell of 64 sites at the cold lattice. r²SCAN relaxed this named jump's ends, from shaken starts, and its path, by a nudged elastic band of five images, and searched its start and top for lower electronic states. Other routes through the crystal weren't searched here. On a spline through that band, and with no further relaxation, 9 images (half of them by symmetry) gave self-consistent Hamiltonians on 4×4×4 k-points, which the program projected on s, p and d orbitals on 2×2×2. The highest energy is that of a parabola through the top three. The wind is from our own script, and not from that program. It sets each Hamiltonian into the infinite crystal, solves for the scattered waves at the Fermi level (broadened by 0.06 eV) to all orders, fills them as a current would with one relaxation time for all, and sums their work on the atom and its yielding neighbours. Between images it interpolates the Hamiltonians by a cubic, and takes more points of that wherever the force peaks. PBEsol, RPBE and LAK take the same path, scaled to each one's own volume of the crystal, and start from the same spin state. This is a jump in the bulk, whereas atoms in a thin line mostly move along its boundaries and faces. LAK's energies aren't given.", "our tests": "From cells of 64 sites to ones of 108 or 125, r²SCAN's K changed by 1 to 11% for the own atoms of Al, Cu and Mo, by 9 µΩ·cm (over half of a value near zero) for Rh's, and by 40% for Ni in NiAl. From about 100 sites to twice as many, it changed by 7% for that jump and by 4% for one of Al in CuAl2. Twice as many images changed it by 2% or less for Mn in Cu and Nb in Al3Nb, by 3 and 12 µΩ·cm (17% and nearly all, of values near zero) for Ir in IrAl and Rh in RhSi, and by 6 to 48% for Co in Cu, Rh, Ir, W and Co2Si, whose electronic state seems to switch on the way. A band of 11 images changed it by at most 5% in five crooked jumps, and twice the broadening raised Mo's by 11%. On unrelaxed jumps in PBEsol, a rough second route through the program's own linear response gave the force at the top within about 15% in Cu and Al and 35% in Mo. The single relaxation time is untested, and matters most where electrons and holes nearly cancel.", "lab check": "This method missed its lab check. Against 14 firmly measured effective charges times resistivities, nearly all in noble or simple metals, the main method had the wrong sign in 1 (sodium, whose cold cell distorted), and erred by a factor of 1.7 on average, with a wrong sign counted as tenfold. Against 14 less certain ones it had the wrong sign in 4, and the factor was 3.3. In transition metals its sign was wrong in 3 of 4. Most measurements include the direct force, and laboratories differ severalfold. We found none for Ru, Mo, Rh, Ir, W or a compound.", "host": {"formula": "Au", "structure": "fcc", "space group": "Fm-3m (225)", "a, b and c in r²SCAN, Å": [4.124, 4.124, 4.124]}, "jump": {"sites": "from the Au site to another", "length, Å": 2.92, "in units of a, b and c": [0.0, 0.5, 0.5]}, "result": {"about": "K is the current's work over the whole jump, divided by the jump's length, the charge e and the current density. It's negative where the atom is pushed along the electrons' flow, towards the anode, and K over the metal's resistivity is the wind's part of this jump's effective charge Z*. The field's direct force isn't in it. An element's measured Z* combines all the jumps that carry it through the crystal, and a solute's also has the flow of vacancies around it.", "the wind's coefficient K, in µΩ·cm, for a current along the jump": {"r²SCAN": -211, "PBEsol": -182, "RPBE": -230, "LAK": -275}, "K with the Fermi level 0.05 eV lower and higher, in r²SCAN": [-209, -212], "direction": "As calculated, with the current along the jump, the wind pushes it along the electrons' flow in each method, and their range is 41% of their mean.", "the size of its mean force at 10 MA/cm², in r²SCAN, eV/µm": 0.21, "the highest energy over the start, with no current, eV": {"r²SCAN": 0.08, "PBEsol": 0.2, "RPBE": 0.1}, "rates": {"about": "The common logarithm of (kT/h) exp(−E/kT), per second, for this jump once the vacancy is there, with the highest energy as E. The prefactor is assumed, so it may be a power of ten or two off. In our tests, larger cells changed such barriers by up to 7%, or by up to about 2.5 powers of ten at 105 °C.", "105 °C": {"r²SCAN": 11.8, "PBEsol": 10.2, "RPBE": 11.6}, "400 °C": {"r²SCAN": 12.5, "PBEsol": 11.6, "RPBE": 12.4}}}, "along the path, in r²SCAN": {"the atom's progress along the jump at each image, Å": [0.23, 0.52, 0.83, 1.14, 1.46, 1.78, 2.09, 2.39, 2.69], "energy at each image, eV": [0.0, 0.02, 0.05, 0.07, 0.08, 0.07, 0.05, 0.02, 0.0], "K in each stretch between images, µΩ·cm": [-204, -245, -269, -276, -276, -269, -245, -205], "its nearest atoms in r²SCAN, Å": {"at the start": ["1 Au at 2.71", "1 Au at 2.72", "2 Au at 2.73", "2 Au at 2.90", "2 Au at 3.01", "2 Au at 3.02", "1 Au at 3.04"], "at the top": ["4 Au at 2.53"]}, "the whole defect's resistivity, µΩ·cm per at.%": {"by our script, with Ziman's formula, along the jump": {"at the start": 4.48, "at the middle image": 6.55}, "at the start, as a mean over directions": {"by that formula": 3.71, "by the program's own solver, in r²SCAN": 3.52}}}, "series": ["The electrons' wind on dissolved Ga in conductors for wiring", "The electrons' wind on atoms that jump 2.92 Å into a vacancy of Au"], "structures, in r²SCAN": {"crystal": {"primitive vectors, Å": [[0.0, 2.0622, 2.0622], [2.0622, 0.0, 2.0622], [2.0622, 2.0622, 0.0]], "atoms, Å": ["Au 0 0 0"], "supercell, in primitive vectors": [[4, 0, 0], [0, 4, 0], [0, 0, 4]]}, "the jump's two sites, Å": [[0.0, 0.0, 0.0], [0.0, 2.0622, 2.0622]], "the atom and its nearest at the start, from its first site": ["Ga 0.004 0.16 0.16", "Au -1.956 0.053 2.035", "Au 1.966 2.035 0.048", "Au 1.97 0.047 2.043", "Au -1.966 2.042 0.045", "Au 0 2.037 -2.045", "Au 0.001 -2.044 2.041", "Au 2.055 -2.041 0.007", "Au 2.055 0.004 -2.043", "Au -2.058 -2.043 0.009", "Au -2.058 0.006 -2.045", "Au -0.004 -1.993 -1.993", "Au 0.002 4.104 0.04", "Au 0.003 0.041 4.105", "Au 4.118 0.004 0.007", "Au -4.116 0.008 0.005", "Au -0.004 -4.123 0", "Au -0.001 0 -4.124"], "the atom and its nearest at the top, from its first site": ["Ga 0 1.031 1.031", "Au 2.072 2.053 0.004", "Au -2.072 0.009 2.058", "Au 2.074 0.002 2.061", "Au -2.074 2.06 0.001", "Au -0.001 2.004 -2.01", "Au 0.001 0.059 4.072", "Au -0.003 -2.01 2.009", "Au 0.003 4.072 0.053", "Au -2.045 4.094 2.067", "Au 2.045 -2.032 -0.005", "Au -2.048 -2.032 -0.006", "Au 2.047 4.095 2.068", "Au -2.047 2.07 4.096", "Au 2.047 -0.007 -2.033", "Au -2.049 -0.005 -2.035", "Au 2.048 2.068 4.097", "Au -0.002 -1.999 -1.999", "Au 0.002 4.061 4.062"]}, "run_times": ["r²SCAN relaxation of the perfect crystal (1 atoms): 6 s on 8 vCPUs (AMD EPYC).", "r²SCAN relaxations and nudged elastic band in the DFT code (63 atoms): 3,493 s on 16 vCPUs (Intel Xeon 6975P-C).", "r²SCAN single points along a jump, with their models in local orbitals, in the DFT code (63 atoms): 899 s on 16 vCPUs (AMD EPYC 9R45).", "PBEsol stresses of the perfect crystal, for its volume, in the DFT code (1 atoms): 8 s on 8 vCPUs (AMD EPYC).", "PBEsol single points along a jump, with their models in local orbitals, in the DFT code (63 atoms): 639 s on 16 vCPUs (Intel Xeon 6975P-C).", "RPBE stresses of the perfect crystal, for its volume, in the DFT code (1 atoms): 7 s on 8 vCPUs (AMD EPYC).", "RPBE single points along a jump, with their models in local orbitals, in the DFT code (63 atoms): 1,121 s on 16 vCPUs (Intel Xeon Platinum 8488C).", "LAK stresses of the perfect crystal, for its volume, in the DFT code (1 atoms): 8 s on 8 vCPUs (AMD EPYC).", "LAK single points along a jump, with their models in local orbitals, in the DFT code (63 atoms): 1,062 s on 16 vCPUs (AMD EPYC 9755).", "r²SCAN residual resistivity in the DFT code (63 atoms): 91 s on 16 vCPUs (AMD EPYC)."]}